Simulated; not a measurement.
{"formula": "Mg3Au4Al7", "space_group": "C2/m", "property": "plasma frequency and Fermi velocity", "method": {"name": "r²SCAN", "program": "The DFT code and BoltzTraP2 26.3.1", "known_error": "In our tests on 28 metals, its plasma frequencies missed the measured ones by 13% in the median and were mostly too high, most of all in the magnets Fe and FeSn, at 1.7 and 2.6 times the measured."}, "notes": ["BoltzTraP2 interpolated the bands from 4824 irreducible k-points. The sums over the Fermi surface are at 300 K, without spin–orbit coupling. The plasma frequency is Drude's, unscreened. All electrons are taken to have one mean free path λ, which isn't calculated. Correlations that make electrons heavier are left out."], "structure": {"cell": {"a": 14.834, "b": 4.124, "c": 9.746, "beta": 123.13}, "sites": [["Mg", "2a", 0, 0, 0], ["Mg", "4i", 0.3102, 0, 0.3046], ["Au", "4i", 0.1121, 0, 0.8233], ["Au", "4i", 0.3348, 0, 0.7405], ["Al", "2c", 0, 0, 0.5], ["Al", "4i", 0.1654, 0, 0.4322], ["Al", "4i", 0.3227, 0, 0.988], ["Al", "4i", 0.4843, 0, 0.6813]], "relaxed_in": "r²SCAN", "starting_structure": "a calculated one from the Alexandria database"}, "values": {"plasma_frequency_eV": 5.52, "rms_fermi_velocity_1e5_m_per_s": 8.78, "resistivity_times_mean_free_path_1e-16_ohm_m2": 15.1, "lowest_plasma_frequency_eV": 4.73, "highest_plasma_frequency_eV": 6.39, "resistivity_times_mean_free_path_along_best_axis_1e-16_ohm_m2": 12.0, "resistivity_times_mean_free_path_along_worst_axis_1e-16_ohm_m2": 19.4}, "ground_state": {"method": "r²SCAN", "program": "dft", "energy_above_hull_meV_per_atom": 77, "magnetic_order": "none"}, "notes_on_the_results": {"notes": ["The plasma frequency is 6.39 eV along b, 5.31 at 16° from the normal to the bc plane and 4.73 at 16° from c, with a root mean square of 5.52. On their own k-mesh, these sums have 0.27 states per eV and atom at the Fermi level.", "The resistivity times λ is 12.0 × 10⁻¹⁶ Ω m² along b, 15.5 at 18° from the normal to the bc plane and 19.4 at 18° from c, with a harmonic mean of 15.1."]}, "run_times": {"this_property": ["r²SCAN single point with band energies, 13 runs (14 atoms, 200 k-points): from 7 s (bands at 85 k-points) to 35 s (bands at 1,206 k-points) on 16 vCPUs (AMD EPYC), summing to 5.2 min.", "BoltzTraP2, band interpolation and Boltzmann transport, 4 runs (14 atoms, 8 bands): from 9 s (85 irreducible k-points) to 25 s (1,829 irreducible k-points) on 4 vCPUs (AMD EPYC), summing to 57 s.", "BoltzTraP2, band interpolation and Boltzmann transport (14 atoms, 8 bands, 4,824 irreducible k-points): 71 s on 32 vCPUs (AMD EPYC).", "Together these used 2.1 vCPU-hours."]}}